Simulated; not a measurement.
{"material": "amorphous Nb₂Ti₂O₉ on GaN", "family": "amorphous insulators on GaN and silicon carbide", "design": {"channel": "GaN", "host": "Ti", "guest": "Nb", "share": 0.5, "nitrogen": 0}, "what": "one periodic stack of amorphous Nb₂Ti₂O₉ and GaN(0001), with two interfaces", "formula": "Ga120Nb16Ti16H18N120O81", "method": "Quenched from the melt with the learned potential PET-MAD, and partly relaxed in r²SCAN with the channel's inner planes held. The barriers use this stack's line-up, HSE06 edges for the channel, and dielectric-dependent PBE0 edges for the vibrating glass. The channel is two mirrored halves, whose backs are capped with hydrogen and face each other across a gap.", "check_against_measurements": {"summary": "Barriers for holes were compared with 18 photoemission values from three groups, mostly of simple oxides on GaN. A change of insulator within one group's values was 0.63 eV off, against 1.03 eV for predicting no change, but among the metal oxides alone it was hardly better than predicting no change. Barriers for electrons failed the same check (1.6 eV off, no better than no change), and oxynitrides, the interface's own dipole and the other properties are unchecked.", "properties": {"barrier for holes": {"bar": "missed, with an error in a change of 0.63 eV, where 0.5 was allowed and predicting no change gives 1.03", "least_change_taken_as_resolved": "0.65 eV"}}, "failed": {"barrier for electrons": "an error in a change of 1.63 eV, against a bar of 0.50 and 1.60 for predicting no change"}}, "known_limit": "Against 12 measured cases on GaN and SiC, ten of this method's conduction edges were within about 0.8 eV, as often high as low. MgO's was about 3 eV too low, and that of an oxide of Al and Ti 1.5 eV too high. So a change in the barrier for electrons between insulators was no better than predicting none.", "caveats": ["By our own rule, a cell is partly crystallised if its cations' strongest Bragg peak is over half a perfect crystal's. Glassy ones have 0.15 to 0.4 of it, and some lie between.", "The hybrid's gaps of these glasses can miss those of real films by about 2 eV either way. Silica's is 9.9 eV against a measured 8.9 (Afanas'ev and Stesmans, 2000), and MgO's barriers on GaN are 2.3 eV for holes and 0.1 for electrons, against a measured 1.2 and 2.8 (Supardan and colleagues, 2019)."], "against_photoemission": "This very pair wasn't compared. In the check's TiO₂ on GaN, the insulator's conduction edge over the channel's valence edge is 0.53 eV above one group's measured value, and the barrier for holes is 0.34 eV above one group's measured value. This design may miss by another amount.", "quench_ps": 13.8, "partly_crystallised": false, "strongest_bragg_peak_of_the_cations": 0.232, "barriers_ev": {"electrons": 0.618, "holes": 1.388}, "r2scan_gap_at_one_k_point_ev": 2.364, "largest_force_left_ev_angstrom": 0.048, "structure_from_learned_potential": {"lattice_angstrom": [[9.567, 5.524, 0.0], [-9.567, 5.524, 0.0], [0.0, 0.0, 47.81]], "sites_fractional": [["Ga", 0.9947, 0.5005, 0.5873], ["Ga", 0.167, 0.832, 0.5817], ["Ga", 0.0013, 0.0063, 0.588], ["Ga", 0.1651, 0.3394, 0.5851], ["Ga", 0.3317, 0.6773, 0.5858], ["Ga", 0.3306, 0.1674, 0.5861], ["Ga", 0.4954, 0.4953, 0.5884], ["Ga", 0.6632, 0.8336, 0.5884], ["Ga", 0.5041, 0.0043, 0.5886], ["Ga", 0.6674, 0.3373, 0.5836], ["Ga", 0.8317, 0.667, 0.5887], ["Ga", 0.833, 0.1708, 0.5884], ["N", 0.162, 0.6649, 0.5719], ["N", 0.3353, 0.0001, 0.574], ["N", 0.1657, 0.1705, 0.5728], ["N", 0.3348, 0.5088, 0.5743], ["N", 0.5026, 0.8394, 0.5729], ["N", 0.4973, 0.3323, 0.5724], ["N", 0.6631, 0.666, 0.5754], ["N", 0.8309, 0.0002, 0.5748], ["N", 0.6671, 0.1674, 0.5731], ["N", 0.8325, 0.5055, 0.5722], ["N", 0.0009, 0.8382, 0.5747], ["N", 0.9953, 0.3359, 0.5728], ["Ga", 0.1658, 0.665, 0.5315], ["Ga", 0.3355, 0.0011, 0.5324], ["Ga", 0.1662, 0.1668, 0.5324], ["Ga", 0.3343, 0.5015, 0.533], ["Ga", 0.5012, 0.8348, 0.5327], ["Ga", 0.4997, 0.3337, 0.5322], ["Ga", 0.6659, 0.6664, 0.5338], ["Ga", 0.8324, 0.0001, 0.5335], ["Ga", 0.6671, 0.166, 0.5326], ["Ga", 0.834, 0.5014, 0.5322], ["Ga", 0.9986, 0.8339, 0.5327], ["Ga", 0.9984, 0.3334, 0.5325], ["N", 0.0, 0.5, 0.5191], ["N", 0.1667, 0.8333, 0.5191], ["N", 0.0, 0.0, 0.5191], ["N", 0.1667, 0.3333, 0.5191], ["N", 0.3333, 0.6667, 0.5191], ["N", 0.3333, 0.1667, 0.5191], ["N", 0.5, 0.5, 0.5191], ["N", 0.6667, 0.8333, 0.5191], ["N", 0.5, 0.0, 0.5191], ["N", 0.6667, 0.3333, 0.5191], ["N", 0.8333, 0.6667, 0.5191], ["N", 0.8333, 0.1667, 0.5191], ["Ga", 0.0, 0.5, 0.4782], ["Ga", 0.1667, 0.8333, 0.4782], ["Ga", 0.0, 0.0, 0.4782], ["Ga", 0.1667, 0.3333, 0.4782], ["Ga", 0.3333, 0.6667, 0.4782], ["Ga", 0.3333, 0.1667, 0.4782], ["Ga", 0.5, 0.5, 0.4782], ["Ga", 0.6667, 0.8333, 0.4782], ["Ga", 0.5, 0.0, 0.4782], ["Ga", 0.6667, 0.3333, 0.4782], ["Ga", 0.8333, 0.6667, 0.4782], ["Ga", 0.8333, 0.1667, 0.4782], ["N", 0.1667, 0.6667, 0.4648], ["N", 0.3333, 1.0, 0.4648], ["N", 0.1667, 0.1667, 0.4648], ["N", 0.3333, 0.5, 0.4648], ["N", 0.5, 0.8333, 0.4648], ["N", 0.5, 0.3333, 0.4648], ["N", 0.6667, 0.6667, 0.4648], ["N", 0.8333, 1.0, 0.4648], ["N", 0.6667, 0.1667, 0.4648], ["N", 0.8333, 0.5, 0.4648], ["N", 0.0, 0.8333, 0.4648], ["N", 1.0, 0.3333, 0.4648], ["Ga", 0.1667, 0.6667, 0.4239], ["Ga", 0.3333, 1.0, 0.4239], ["Ga", 0.1667, 0.1667, 0.4239], ["Ga", 0.3333, 0.5, 0.4239], ["Ga", 0.5, 0.8333, 0.4239], ["Ga", 0.5, 0.3333, 0.4239], ["Ga", 0.6667, 0.6667, 0.4239], ["Ga", 0.8333, 1.0, 0.4239], ["Ga", 0.6667, 0.1667, 0.4239], ["Ga", 0.8333, 0.5, 0.4239], ["Ga", 0.0, 0.8333, 0.4239], ["Ga", 1.0, 0.3333, 0.4239], ["N", 0.0, 0.5, 0.4105], ["N", 0.1667, 0.8333, 0.4105], ["N", 0.0, 0.0, 0.4105], ["N", 0.1667, 0.3333, 0.4105], ["N", 0.3333, 0.6667, 0.4105], ["N", 0.3333, 0.1667, 0.4105], ["N", 0.5, 0.5, 0.4105], ["N", 0.6667, 0.8333, 0.4105], ["N", 0.5, 0.0, 0.4105], ["N", 0.6667, 0.3333, 0.4105], ["N", 0.8333, 0.6667, 0.4105], ["N", 0.8333, 0.1667, 0.4105], ["Ga", 0.0, 0.5, 0.3696], ["Ga", 0.1667, 0.8333, 0.3696], ["Ga", 0.0, 0.0, 0.3696], ["Ga", 0.1667, 0.3333, 0.3696], ["Ga", 0.3333, 0.6667, 0.3696], ["Ga", 0.3333, 0.1667, 0.3696], ["Ga", 0.5, 0.5, 0.3696], ["Ga", 0.6667, 0.8333, 0.3696], ["Ga", 0.5, 0.0, 0.3696], ["Ga", 0.6667, 0.3333, 0.3696], ["Ga", 0.8333, 0.6667, 0.3696], ["Ga", 0.8333, 0.1667, 0.3696], ["N", 0.1667, 0.6667, 0.3562], ["N", 0.3333, 1.0, 0.3562], ["N", 0.1667, 0.1667, 0.3562], ["N", 0.3333, 0.5, 0.3562], ["N", 0.5, 0.8333, 0.3562], ["N", 0.5, 0.3333, 0.3562], ["N", 0.6667, 0.6667, 0.3562], ["N", 0.8333, 1.0, 0.3562], ["N", 0.6667, 0.1667, 0.3562], ["N", 0.8333, 0.5, 0.3562], ["N", 0.0, 0.8333, 0.3562], ["N", 1.0, 0.3333, 0.3562], ["H", 0.3333, 1.0, 0.3348], ["H", 0.1667, 0.1667, 0.3348], ["H", 0.3333, 0.5, 0.3348], ["H", 0.5, 0.8333, 0.3348], ["H", 0.6667, 0.6667, 0.3348], ["H", 0.6667, 0.1667, 0.3348], ["H", 0.8333, 0.5, 0.3348], ["H", 0.0, 0.8333, 0.3348], ["H", 1.0, 0.3333, 0.3348], ["Ga", 0.998, 0.4947, 0.9989], ["Ga", 0.1699, 0.8337, 0.9998], ["Ga", 0.0016, 0.9968, 0.9999], ["Ga", 0.1636, 0.3312, 0.0005], ["Ga", 0.3312, 0.6644, 0.0009], ["Ga", 0.3344, 0.1657, 0.9999], ["Ga", 0.4957, 0.4955, 0.0017], ["Ga", 0.6651, 0.8303, 0.0], ["Ga", 0.5019, 0.0004, 0.0001], ["Ga", 0.668, 0.3341, 0.0007], ["Ga", 0.8377, 0.6645, 0.9986], ["Ga", 0.8322, 0.1652, 0.001], ["N", 0.1633, 0.6639, 0.0125], ["N", 0.3347, 0.9992, 0.0136], ["N", 0.1672, 0.1646, 0.0128], ["N", 0.3289, 0.4967, 0.0147], ["N", 0.5, 0.8335, 0.0136], ["N", 0.4997, 0.331, 0.0135], ["N", 0.6695, 0.6637, 0.0126], ["N", 0.8337, 0.997, 0.0126], ["N", 0.6658, 0.1666, 0.0139], ["N", 0.8352, 0.5, 0.0136], ["N", 0.0017, 0.8302, 0.0134], ["N", 0.9972, 0.3311, 0.0143], ["Ga", 0.1657, 0.6661, 0.0538], ["Ga", 0.3336, 0.9998, 0.0542], ["Ga", 0.1669, 0.1664, 0.054], ["Ga", 0.3323, 0.4994, 0.0548], ["Ga", 0.5001, 0.8337, 0.0543], ["Ga", 0.5, 0.3327, 0.0544], ["Ga", 0.6679, 0.6664, 0.0539], ["Ga", 0.8335, 0.9996, 0.0539], ["Ga", 0.6664, 0.1667, 0.0544], ["Ga", 0.8342, 0.5005, 0.0541], ["Ga", 0.0002, 0.8324, 0.0541], ["Ga", 0.9997, 0.3336, 0.0545], ["N", 0.0, 0.5, 0.0677], ["N", 0.1667, 0.8333, 0.0677], ["N", 0.0, 0.0, 0.0677], ["N", 0.1667, 0.3333, 0.0677], ["N", 0.3333, 0.6667, 0.0677], ["N", 0.3333, 0.1667, 0.0677], ["N", 0.5, 0.5, 0.0677], ["N", 0.6667, 0.8333, 0.0677], ["N", 0.5, 0.0, 0.0677], ["N", 0.6667, 0.3333, 0.0677], ["N", 0.8333, 0.6667, 0.0677], ["N", 0.8333, 0.1667, 0.0677], ["Ga", 0.0, 0.5, 0.1086], ["Ga", 0.1667, 0.8333, 0.1086], ["Ga", 0.0, 0.0, 0.1086], ["Ga", 0.1667, 0.3333, 0.1086], ["Ga", 0.3333, 0.6667, 0.1086], ["Ga", 0.3333, 0.1667, 0.1086], ["Ga", 0.5, 0.5, 0.1086], ["Ga", 0.6667, 0.8333, 0.1086], ["Ga", 0.5, 0.0, 0.1086], ["Ga", 0.6667, 0.3333, 0.1086], ["Ga", 0.8333, 0.6667, 0.1086], ["Ga", 0.8333, 0.1667, 0.1086], ["N", 0.1667, 0.6667, 0.122], ["N", 0.3333, 1.0, 0.122], ["N", 0.1667, 0.1667, 0.122], ["N", 0.3333, 0.5, 0.122], ["N", 0.5, 0.8333, 0.122], ["N", 0.5, 0.3333, 0.122], ["N", 0.6667, 0.6667, 0.122], ["N", 0.8333, 1.0, 0.122], ["N", 0.6667, 0.1667, 0.122], ["N", 0.8333, 0.5, 0.122], ["N", 0.0, 0.8333, 0.122], ["N", 1.0, 0.3333, 0.122], ["Ga", 0.1667, 0.6667, 0.163], ["Ga", 0.3333, 1.0, 0.163], ["Ga", 0.1667, 0.1667, 0.163], ["Ga", 0.3333, 0.5, 0.163], ["Ga", 0.5, 0.8333, 0.163], ["Ga", 0.5, 0.3333, 0.163], ["Ga", 0.6667, 0.6667, 0.163], ["Ga", 0.8333, 1.0, 0.163], ["Ga", 0.6667, 0.1667, 0.163], ["Ga", 0.8333, 0.5, 0.163], ["Ga", 0.0, 0.8333, 0.163], ["Ga", 1.0, 0.3333, 0.163], ["N", 0.0, 0.5, 0.1764], ["N", 0.1667, 0.8333, 0.1764], ["N", 0.0, 0.0, 0.1764], ["N", 0.1667, 0.3333, 0.1764], ["N", 0.3333, 0.6667, 0.1764], ["N", 0.3333, 0.1667, 0.1764], ["N", 0.5, 0.5, 0.1764], ["N", 0.6667, 0.8333, 0.1764], ["N", 0.5, 0.0, 0.1764], ["N", 0.6667, 0.3333, 0.1764], ["N", 0.8333, 0.6667, 0.1764], ["N", 0.8333, 0.1667, 0.1764], ["Ga", 0.0, 0.5, 0.2173], ["Ga", 0.1667, 0.8333, 0.2173], ["Ga", 0.0, 0.0, 0.2173], ["Ga", 0.1667, 0.3333, 0.2173], ["Ga", 0.3333, 0.6667, 0.2173], ["Ga", 0.3333, 0.1667, 0.2173], ["Ga", 0.5, 0.5, 0.2173], ["Ga", 0.6667, 0.8333, 0.2173], ["Ga", 0.5, 0.0, 0.2173], ["Ga", 0.6667, 0.3333, 0.2173], ["Ga", 0.8333, 0.6667, 0.2173], ["Ga", 0.8333, 0.1667, 0.2173], ["N", 0.1667, 0.6667, 0.2307], ["N", 0.3333, 1.0, 0.2307], ["N", 0.1667, 0.1667, 0.2307], ["N", 0.3333, 0.5, 0.2307], ["N", 0.5, 0.8333, 0.2307], ["N", 0.5, 0.3333, 0.2307], ["N", 0.6667, 0.6667, 0.2307], ["N", 0.8333, 1.0, 0.2307], ["N", 0.6667, 0.1667, 0.2307], ["N", 0.8333, 0.5, 0.2307], ["N", 0.0, 0.8333, 0.2307], ["N", 1.0, 0.3333, 0.2307], ["H", 0.3333, 1.0, 0.252], ["H", 0.1667, 0.1667, 0.252], ["H", 0.3333, 0.5, 0.252], ["H", 0.5, 0.8333, 0.252], ["H", 0.6667, 0.6667, 0.252], ["H", 0.6667, 0.1667, 0.252], ["H", 0.8333, 0.5, 0.252], ["H", 0.0, 0.8333, 0.252], ["H", 1.0, 0.3333, 0.252], ["O", 0.4055, 0.6604, 0.9077], ["O", 0.1284, 0.4484, 0.9145], ["Ti", 0.5579, 0.0314, 0.7119], ["Nb", 0.9069, 0.589, 0.6519], ["O", 0.9599, 0.4022, 0.7236], ["O", 0.2178, 0.2643, 0.6648], ["Ti", 0.0091, 0.671, 0.872], ["O", 0.0125, 0.4674, 0.7824], ["Ti", 0.9071, 0.3062, 0.6913], ["Nb", 0.2742, 0.4591, 0.678], ["Nb", 0.6799, 0.6384, 0.8855], ["O", 0.8732, 0.3083, 0.8304], ["Ti", 0.5453, 0.5946, 0.7969], ["O", 0.7542, 0.5797, 0.6823], ["O", 0.5382, 0.7166, 0.8214], ["O", 0.4571, 0.4864, 0.9642], ["O", 0.5379, 0.1785, 0.9188], ["O", 0.9753, 0.4638, 0.9602], ["O", 0.2012, 0.862, 0.9605], ["O", 0.9996, 0.952, 0.9624], ["O", 0.6366, 0.2335, 0.8605], ["Ti", 0.6799, 0.1379, 0.9357], ["O", 0.9495, 0.1512, 0.9161], ["O", 0.2384, 0.604, 0.8184], ["Nb", 0.6555, 0.2111, 0.6498], ["Nb", 0.1855, 0.0349, 0.872], ["Nb", 0.3991, 0.7656, 0.8267], ["O", 0.1752, 0.9733, 0.9145], ["O", 0.069, 0.5364, 0.8644], ["O", 0.8154, 0.0823, 0.8624], ["O", 0.9369, 0.1583, 0.6811], ["O", 0.9985, 0.0393, 0.626], ["O", 0.2632, 0.4193, 0.8659], ["Ti", 0.724, 0.1422, 0.8405], ["Ti", 0.0002, 0.3148, 0.9388], ["Nb", 0.8472, 0.5539, 0.7875], ["O", 0.5452, 0.0335, 0.6281], ["O", 0.0478, 0.7102, 0.6709], ["O", 0.0239, 0.0335, 0.8761], ["Ti", 0.3885, 0.2868, 0.6479], ["O", 0.4657, 0.6262, 0.7674], ["Nb", 0.4707, 0.8183, 0.6461], ["O", 0.0027, 0.6766, 0.9098], ["O", 0.8081, 0.1584, 0.9627], ["O", 0.958, 0.6405, 0.7559], ["O", 0.7047, 0.153, 0.6876], ["O", 0.3307, 0.7695, 0.6195], ["O", 0.5921, 0.4171, 0.7334], ["O", 0.1123, 0.3046, 0.9637], ["O", 0.724, 0.6268, 0.7929], ["O", 0.3129, 0.1452, 0.6237], ["O", 0.4794, 0.135, 0.7762], ["Ti", 0.033, 0.464, 0.8212], ["O", 0.0878, 0.4132, 0.6736], ["O", 0.5079, 0.885, 0.7414], ["O", 0.8695, 0.8453, 0.9118], ["O", 0.1398, 0.3464, 0.6223], ["O", 0.4728, 0.1267, 0.7185], ["O", 0.6681, 0.997, 0.9115], ["O", 0.6905, 0.363, 0.9623], ["Nb", 0.4834, 0.6431, 0.9451], ["O", 0.3298, 0.7224, 0.8658], ["O", 0.3637, 0.1884, 0.8839], ["O", 0.1128, 0.3265, 0.816], ["O", 0.5754, 0.6831, 0.7155], ["Ti", 0.8538, 0.012, 0.8937], ["Nb", 0.2563, 0.3261, 0.8325], ["O", 0.6706, 0.1441, 0.7456], ["O", 0.9995, 0.5431, 0.6236], ["O", 0.3926, 0.9099, 0.9091], ["Ti", 0.2228, 0.5392, 0.8847], ["O", 0.481, 0.901, 0.6816], ["O", 0.4603, 0.4333, 0.6247], ["O", 0.8461, 0.1846, 0.6277], ["O", 0.3414, 0.6605, 0.9631], ["O", 0.4189, 0.4228, 0.8102], ["Nb", 0.0154, 0.1925, 0.6446], ["O", 0.8213, 0.3058, 0.9212], ["O", 0.5512, 0.4629, 0.8696], ["O", 0.4516, 0.4314, 0.6812], ["O", 0.6893, 0.3378, 0.6215], ["O", 0.6316, 0.7962, 0.9623], ["O", 0.8776, 0.66, 0.9592], ["O", 0.9502, 0.584, 0.8214], ["O", 0.5138, 0.2302, 0.664], ["Nb", 0.3435, 0.0141, 0.9392], ["O", 0.3843, 0.6294, 0.6594], ["O", 0.8445, 0.6794, 0.6262], ["O", 0.2416, 0.6574, 0.7435], ["O", 0.1449, 0.8533, 0.8619], ["O", 0.719, 0.4585, 0.906], ["Nb", 0.4987, 0.8542, 0.8892], ["O", 0.6714, 0.0653, 0.8048], ["Ti", 0.0579, 0.5473, 0.748], ["Ti", 0.5486, 0.0148, 0.7766], ["Nb", 0.9938, 0.8321, 0.9351], ["O", 0.2223, 0.1427, 0.8368], ["O", 0.62, 0.8271, 0.6267], ["Nb", 0.6048, 0.5365, 0.7041], ["O", 0.6196, 0.6157, 0.9214], ["O", 0.3443, 0.1505, 0.9613], ["O", 0.6521, 0.7916, 0.8782], ["O", 0.3046, 0.51, 0.7143], ["O", 0.5318, 0.942, 0.8533], ["O", 0.7218, 0.3784, 0.7774], ["O", 0.8319, 0.3847, 0.6673], ["Nb", 0.5666, 0.3015, 0.8868], ["Ti", 0.5833, 0.2513, 0.7486], ["O", 0.8462, 0.6693, 0.8661], ["Ti", 0.8265, 0.4703, 0.9393], ["Ti", 0.423, 0.6862, 0.7363], ["O", 0.5084, 0.0231, 0.9609], ["O", 0.3993, 0.8738, 0.7972]]}, "structure_after_r2scan": {"lattice_angstrom": [[9.567, 5.524, 0.0], [-9.567, 5.524, 0.0], [0.0, 0.0, 47.81]], "sites_fractional": [["Ga", 0.997, 0.5018, 0.5873], ["Ga", 0.169, 0.8324, 0.5826], ["Ga", 0.003, 0.0066, 0.588], ["Ga", 0.1666, 0.34, 0.5853], ["Ga", 0.3337, 0.6785, 0.5858], ["Ga", 0.3324, 0.1677, 0.5862], ["Ga", 0.4971, 0.4955, 0.5885], ["Ga", 0.6648, 0.8338, 0.588], ["Ga", 0.506, 0.0049, 0.5885], ["Ga", 0.6701, 0.3378, 0.5842], ["Ga", 0.8334, 0.6674, 0.5887], ["Ga", 0.8352, 0.1713, 0.5886], ["N", 0.1643, 0.666, 0.5719], ["N", 0.337, 0.0005, 0.5741], ["N", 0.1677, 0.1713, 0.573], ["N", 0.3366, 0.5093, 0.5745], ["N", 0.5047, 0.8404, 0.5728], ["N", 0.4998, 0.3328, 0.5728], ["N", 0.6645, 0.6661, 0.5753], ["N", 0.8328, 0.001, 0.5749], ["N", 0.6693, 0.1683, 0.5733], ["N", 0.8343, 0.5059, 0.5723], ["N", 0.003, 0.8387, 0.5748], ["N", 0.997, 0.3365, 0.5729], ["Ga", 0.1659, 0.6652, 0.5316], ["Ga", 0.3355, 0.001, 0.5325], ["Ga", 0.1665, 0.1671, 0.5325], ["Ga", 0.3345, 0.5016, 0.5331], ["Ga", 0.5013, 0.8349, 0.5326], ["Ga", 0.5001, 0.3337, 0.5324], ["Ga", 0.6661, 0.6664, 0.5337], ["Ga", 0.8328, 0.0004, 0.5335], ["Ga", 0.6674, 0.1663, 0.5328], ["Ga", 0.8341, 0.5013, 0.5324], ["Ga", 0.9991, 0.8339, 0.5329], ["Ga", 0.9986, 0.3335, 0.5327], ["N", 0.0, 0.5, 0.5191], ["N", 0.1667, 0.8333, 0.5191], ["N", 0.0, 0.0, 0.5191], ["N", 0.1667, 0.3333, 0.5191], ["N", 0.3333, 0.6667, 0.5191], ["N", 0.3333, 0.1667, 0.5191], ["N", 0.5, 0.5, 0.5191], ["N", 0.6667, 0.8333, 0.5191], ["N", 0.5, 0.0, 0.5191], ["N", 0.6667, 0.3333, 0.5191], ["N", 0.8333, 0.6667, 0.5191], ["N", 0.8333, 0.1667, 0.5191], ["Ga", 0.0, 0.5, 0.4782], ["Ga", 0.1667, 0.8333, 0.4782], ["Ga", 0.0, 0.0, 0.4782], ["Ga", 0.1667, 0.3333, 0.4782], ["Ga", 0.3333, 0.6667, 0.4782], ["Ga", 0.3333, 0.1667, 0.4782], ["Ga", 0.5, 0.5, 0.4782], ["Ga", 0.6667, 0.8333, 0.4782], ["Ga", 0.5, 0.0, 0.4782], ["Ga", 0.6667, 0.3333, 0.4782], ["Ga", 0.8333, 0.6667, 0.4782], ["Ga", 0.8333, 0.1667, 0.4782], ["N", 0.1667, 0.6667, 0.4648], ["N", 0.3333, 1.0, 0.4648], ["N", 0.1667, 0.1667, 0.4648], ["N", 0.3333, 0.5, 0.4648], ["N", 0.5, 0.8333, 0.4648], ["N", 0.5, 0.3333, 0.4648], ["N", 0.6667, 0.6667, 0.4648], ["N", 0.8333, 1.0, 0.4648], ["N", 0.6667, 0.1667, 0.4648], ["N", 0.8333, 0.5, 0.4648], ["N", 0.0, 0.8333, 0.4648], ["N", 1.0, 0.3333, 0.4648], ["Ga", 0.1667, 0.6667, 0.4239], ["Ga", 0.3333, 1.0, 0.4239], ["Ga", 0.1667, 0.1667, 0.4239], ["Ga", 0.3333, 0.5, 0.4239], ["Ga", 0.5, 0.8333, 0.4239], ["Ga", 0.5, 0.3333, 0.4239], ["Ga", 0.6667, 0.6667, 0.4239], ["Ga", 0.8333, 1.0, 0.4239], ["Ga", 0.6667, 0.1667, 0.4239], ["Ga", 0.8333, 0.5, 0.4239], ["Ga", 0.0, 0.8333, 0.4239], ["Ga", 1.0, 0.3333, 0.4239], ["N", 0.0, 0.5, 0.4105], ["N", 0.1667, 0.8333, 0.4105], ["N", 0.0, 0.0, 0.4105], ["N", 0.1667, 0.3333, 0.4105], ["N", 0.3333, 0.6667, 0.4105], ["N", 0.3333, 0.1667, 0.4105], ["N", 0.5, 0.5, 0.4105], ["N", 0.6667, 0.8333, 0.4105], ["N", 0.5, 0.0, 0.4105], ["N", 0.6667, 0.3333, 0.4105], ["N", 0.8333, 0.6667, 0.4105], ["N", 0.8333, 0.1667, 0.4105], ["Ga", 0.0, 0.5, 0.3696], ["Ga", 0.1667, 0.8333, 0.3696], ["Ga", 0.0, 0.0, 0.3696], ["Ga", 0.1667, 0.3333, 0.3696], ["Ga", 0.3333, 0.6667, 0.3696], ["Ga", 0.3333, 0.1667, 0.3696], ["Ga", 0.5, 0.5, 0.3696], ["Ga", 0.6667, 0.8333, 0.3696], ["Ga", 0.5, 0.0, 0.3696], ["Ga", 0.6667, 0.3333, 0.3696], ["Ga", 0.8333, 0.6667, 0.3696], ["Ga", 0.8333, 0.1667, 0.3696], ["N", 0.1667, 0.6667, 0.3562], ["N", 0.3333, 1.0, 0.3562], ["N", 0.1667, 0.1667, 0.3562], ["N", 0.3333, 0.5, 0.3562], ["N", 0.5, 0.8333, 0.3562], ["N", 0.5, 0.3333, 0.3562], ["N", 0.6667, 0.6667, 0.3562], ["N", 0.8333, 1.0, 0.3562], ["N", 0.6667, 0.1667, 0.3562], ["N", 0.8333, 0.5, 0.3562], ["N", 0.0, 0.8333, 0.3562], ["N", 1.0, 0.3333, 0.3562], ["H", 0.3333, 1.0, 0.3348], ["H", 0.1667, 0.1667, 0.3348], ["H", 0.3333, 0.5, 0.3348], ["H", 0.5, 0.8333, 0.3348], ["H", 0.6667, 0.6667, 0.3348], ["H", 0.6667, 0.1667, 0.3348], ["H", 0.8333, 0.5, 0.3348], ["H", 0.0, 0.8333, 0.3348], ["H", 1.0, 0.3333, 0.3348], ["Ga", 0.9977, 0.4932, 0.9988], ["Ga", 0.17, 0.8329, 0.9995], ["Ga", 0.0012, 0.9956, 0.9995], ["Ga", 0.1632, 0.3298, 0.0004], ["Ga", 0.331, 0.6632, 0.001], ["Ga", 0.3341, 0.1649, 0.9998], ["Ga", 0.4952, 0.4946, 0.0019], ["Ga", 0.6645, 0.8288, 0.0], ["Ga", 0.5014, 0.9996, 0.0001], ["Ga", 0.6678, 0.3332, 0.0008], ["Ga", 0.8381, 0.6633, 0.9986], ["Ga", 0.8317, 0.1642, 0.001], ["N", 0.163, 0.6631, 0.0124], ["N", 0.3344, 0.9984, 0.0135], ["N", 0.1667, 0.1631, 0.0128], ["N", 0.3283, 0.4956, 0.0147], ["N", 0.4998, 0.8327, 0.0136], ["N", 0.4996, 0.33, 0.0135], ["N", 0.6695, 0.6625, 0.0126], ["N", 0.8335, 0.9957, 0.0124], ["N", 0.6655, 0.1657, 0.0139], ["N", 0.8352, 0.4988, 0.0135], ["N", 0.0018, 0.8293, 0.0132], ["N", 0.997, 0.3301, 0.0143], ["Ga", 0.1655, 0.666, 0.0537], ["Ga", 0.3335, 0.9997, 0.0542], ["Ga", 0.1668, 0.1663, 0.0539], ["Ga", 0.332, 0.4993, 0.0548], ["Ga", 0.5, 0.8337, 0.0543], ["Ga", 0.4999, 0.3325, 0.0544], ["Ga", 0.668, 0.6663, 0.0539], ["Ga", 0.8336, 0.9994, 0.0539], ["Ga", 0.6663, 0.1665, 0.0544], ["Ga", 0.8342, 0.5004, 0.0541], ["Ga", 0.0002, 0.8324, 0.054], ["Ga", 0.9997, 0.3336, 0.0545], ["N", 0.0, 0.5, 0.0677], ["N", 0.1667, 0.8333, 0.0677], ["N", 0.0, 0.0, 0.0677], ["N", 0.1667, 0.3333, 0.0677], ["N", 0.3333, 0.6667, 0.0677], ["N", 0.3333, 0.1667, 0.0677], ["N", 0.5, 0.5, 0.0677], ["N", 0.6667, 0.8333, 0.0677], ["N", 0.5, 0.0, 0.0677], ["N", 0.6667, 0.3333, 0.0677], ["N", 0.8333, 0.6667, 0.0677], ["N", 0.8333, 0.1667, 0.0677], ["Ga", 0.0, 0.5, 0.1086], ["Ga", 0.1667, 0.8333, 0.1086], ["Ga", 0.0, 0.0, 0.1086], ["Ga", 0.1667, 0.3333, 0.1086], ["Ga", 0.3333, 0.6667, 0.1086], ["Ga", 0.3333, 0.1667, 0.1086], ["Ga", 0.5, 0.5, 0.1086], ["Ga", 0.6667, 0.8333, 0.1086], ["Ga", 0.5, 0.0, 0.1086], ["Ga", 0.6667, 0.3333, 0.1086], ["Ga", 0.8333, 0.6667, 0.1086], ["Ga", 0.8333, 0.1667, 0.1086], ["N", 0.1667, 0.6667, 0.122], ["N", 0.3333, 1.0, 0.122], ["N", 0.1667, 0.1667, 0.122], ["N", 0.3333, 0.5, 0.122], ["N", 0.5, 0.8333, 0.122], ["N", 0.5, 0.3333, 0.122], ["N", 0.6667, 0.6667, 0.122], ["N", 0.8333, 1.0, 0.122], ["N", 0.6667, 0.1667, 0.122], ["N", 0.8333, 0.5, 0.122], ["N", 0.0, 0.8333, 0.122], ["N", 1.0, 0.3333, 0.122], ["Ga", 0.1667, 0.6667, 0.163], ["Ga", 0.3333, 1.0, 0.163], ["Ga", 0.1667, 0.1667, 0.163], ["Ga", 0.3333, 0.5, 0.163], ["Ga", 0.5, 0.8333, 0.163], ["Ga", 0.5, 0.3333, 0.163], ["Ga", 0.6667, 0.6667, 0.163], ["Ga", 0.8333, 1.0, 0.163], ["Ga", 0.6667, 0.1667, 0.163], ["Ga", 0.8333, 0.5, 0.163], ["Ga", 0.0, 0.8333, 0.163], ["Ga", 1.0, 0.3333, 0.163], ["N", 0.0, 0.5, 0.1764], ["N", 0.1667, 0.8333, 0.1764], ["N", 0.0, 0.0, 0.1764], ["N", 0.1667, 0.3333, 0.1764], ["N", 0.3333, 0.6667, 0.1764], ["N", 0.3333, 0.1667, 0.1764], ["N", 0.5, 0.5, 0.1764], ["N", 0.6667, 0.8333, 0.1764], ["N", 0.5, 0.0, 0.1764], ["N", 0.6667, 0.3333, 0.1764], ["N", 0.8333, 0.6667, 0.1764], ["N", 0.8333, 0.1667, 0.1764], ["Ga", 0.0, 0.5, 0.2173], ["Ga", 0.1667, 0.8333, 0.2173], ["Ga", 0.0, 0.0, 0.2173], ["Ga", 0.1667, 0.3333, 0.2173], ["Ga", 0.3333, 0.6667, 0.2173], ["Ga", 0.3333, 0.1667, 0.2173], ["Ga", 0.5, 0.5, 0.2173], ["Ga", 0.6667, 0.8333, 0.2173], ["Ga", 0.5, 0.0, 0.2173], ["Ga", 0.6667, 0.3333, 0.2173], ["Ga", 0.8333, 0.6667, 0.2173], ["Ga", 0.8333, 0.1667, 0.2173], ["N", 0.1667, 0.6667, 0.2307], ["N", 0.3333, 1.0, 0.2307], ["N", 0.1667, 0.1667, 0.2307], ["N", 0.3333, 0.5, 0.2307], ["N", 0.5, 0.8333, 0.2307], ["N", 0.5, 0.3333, 0.2307], ["N", 0.6667, 0.6667, 0.2307], ["N", 0.8333, 1.0, 0.2307], ["N", 0.6667, 0.1667, 0.2307], ["N", 0.8333, 0.5, 0.2307], ["N", 0.0, 0.8333, 0.2307], ["N", 1.0, 0.3333, 0.2307], ["H", 0.3333, 1.0, 0.252], ["H", 0.1667, 0.1667, 0.252], ["H", 0.3333, 0.5, 0.252], ["H", 0.5, 0.8333, 0.252], ["H", 0.6667, 0.6667, 0.252], ["H", 0.6667, 0.1667, 0.252], ["H", 0.8333, 0.5, 0.252], ["H", 0.0, 0.8333, 0.252], ["H", 1.0, 0.3333, 0.252], ["O", 0.4032, 0.6571, 0.9081], ["O", 0.124, 0.4399, 0.9147], ["Ti", 0.5684, 0.0318, 0.712], ["Nb", 0.9129, 0.5908, 0.6518], ["O", 0.9703, 0.4044, 0.725], ["O", 0.224, 0.2676, 0.6648], ["Ti", 0.0055, 0.6656, 0.8713], ["O", 0.0087, 0.4678, 0.7845], ["Ti", 0.9191, 0.3135, 0.6917], ["Nb", 0.2835, 0.4639, 0.6777], ["Nb", 0.679, 0.6353, 0.8863], ["O", 0.8745, 0.3045, 0.8322], ["Ti", 0.5497, 0.5875, 0.7983], ["O", 0.7612, 0.5811, 0.6826], ["O", 0.5401, 0.7061, 0.8234], ["O", 0.4531, 0.4818, 0.9646], ["O", 0.5352, 0.1759, 0.9192], ["O", 0.9729, 0.459, 0.9602], ["O", 0.1996, 0.8587, 0.9602], ["O", 0.9989, 0.9481, 0.9622], ["O", 0.6328, 0.2275, 0.8609], ["Ti", 0.6764, 0.1346, 0.936], ["O", 0.9436, 0.142, 0.9169], ["O", 0.2394, 0.6005, 0.8183], ["Nb", 0.6635, 0.2121, 0.6501], ["Nb", 0.1816, 0.0289, 0.8716], ["Nb", 0.4025, 0.7592, 0.8267], ["O", 0.1735, 0.9691, 0.9145], ["O", 0.0715, 0.5331, 0.865], ["O", 0.8128, 0.0752, 0.8631], ["O", 0.9452, 0.1633, 0.6814], ["O", 0.0046, 0.0405, 0.6261], ["O", 0.2655, 0.4152, 0.867], ["Ti", 0.725, 0.1387, 0.841], ["Ti", 0.9957, 0.3063, 0.9391], ["Nb", 0.8542, 0.5502, 0.7885], ["O", 0.5503, 0.0362, 0.628], ["O", 0.0529, 0.7131, 0.6706], ["O", 0.0191, 0.0241, 0.8768], ["Ti", 0.3948, 0.288, 0.6481], ["O", 0.4753, 0.6231, 0.7685], ["Nb", 0.4762, 0.8227, 0.6457], ["O", 0.0027, 0.674, 0.9093], ["O", 0.8076, 0.1567, 0.9628], ["O", 0.9636, 0.639, 0.7568], ["O", 0.7133, 0.1577, 0.6879], ["O", 0.3348, 0.7739, 0.6192], ["O", 0.5999, 0.4123, 0.7332], ["O", 0.111, 0.2998, 0.9638], ["O", 0.7283, 0.6201, 0.7945], ["O", 0.3192, 0.1474, 0.6239], ["O", 0.4855, 0.1286, 0.7765], ["Ti", 0.0355, 0.4638, 0.8237], ["O", 0.0965, 0.4186, 0.6739], ["O", 0.5174, 0.8841, 0.7416], ["O", 0.8651, 0.8354, 0.9124], ["O", 0.1433, 0.3478, 0.6226], ["O", 0.4798, 0.1226, 0.7189], ["O", 0.6651, 0.9938, 0.912], ["O", 0.6878, 0.357, 0.9623], ["Nb", 0.4812, 0.6389, 0.9456], ["O", 0.3323, 0.7165, 0.8657], ["O", 0.3617, 0.1828, 0.8834], ["O", 0.1148, 0.3267, 0.8168], ["O", 0.5849, 0.6817, 0.717], ["Ti", 0.8484, 0.0025, 0.8943], ["Nb", 0.2563, 0.3228, 0.8332], ["O", 0.681, 0.1452, 0.7459], ["O", 0.0076, 0.5473, 0.6236], ["O", 0.3919, 0.908, 0.9091], ["Ti", 0.2243, 0.5348, 0.8857], ["O", 0.4914, 0.9041, 0.6814], ["O", 0.4645, 0.435, 0.6251], ["O", 0.8506, 0.1844, 0.6279], ["O", 0.3387, 0.6567, 0.9631], ["O", 0.4183, 0.4151, 0.8107], ["Nb", 0.021, 0.1932, 0.6448], ["O", 0.8193, 0.302, 0.9212], ["O", 0.5518, 0.4603, 0.8699], ["O", 0.4582, 0.4344, 0.6816], ["O", 0.6996, 0.3403, 0.622], ["O", 0.6297, 0.7926, 0.9622], ["O", 0.8779, 0.6559, 0.9593], ["O", 0.95, 0.5809, 0.8241], ["O", 0.5222, 0.2329, 0.6642], ["Nb", 0.3417, 0.0126, 0.9387], ["O", 0.39, 0.6325, 0.6585], ["O", 0.8461, 0.6777, 0.6262], ["O", 0.2504, 0.6537, 0.7471], ["O", 0.1424, 0.848, 0.8617], ["O", 0.7185, 0.4551, 0.9059], ["Nb", 0.4974, 0.8509, 0.8893], ["O", 0.6791, 0.0636, 0.8052], ["Ti", 0.0658, 0.5471, 0.75], ["Ti", 0.5577, 0.0121, 0.7766], ["Nb", 0.994, 0.827, 0.9352], ["O", 0.2149, 0.1367, 0.8371], ["O", 0.6236, 0.8284, 0.6264], ["Nb", 0.6127, 0.5353, 0.7046], ["O", 0.6129, 0.6053, 0.9218], ["O", 0.3417, 0.1469, 0.9613], ["O", 0.6526, 0.7917, 0.88], ["O", 0.3142, 0.5187, 0.7139], ["O", 0.5305, 0.937, 0.8533], ["O", 0.7268, 0.3758, 0.7783], ["O", 0.8404, 0.3878, 0.6677], ["Nb", 0.5637, 0.2979, 0.8867], ["Ti", 0.5898, 0.2474, 0.749], ["O", 0.8435, 0.6677, 0.8663], ["Ti", 0.8243, 0.4646, 0.9393], ["Ti", 0.4327, 0.6852, 0.7373], ["O", 0.5065, 0.0201, 0.9609], ["O", 0.4088, 0.8674, 0.7968]]}, "definitions": "The barrier for holes is the channel's valence edge less the insulator's, and that for electrons is the insulator's conduction edge less the channel's. By our own rule, the glass's valence edge passes over one filled level for every 20 anions, which in oxides usually puts it 0.2 to 0.7 eV under the highest, and with nitrogen can put it further. Its conduction edge passes over up to as many empty levels that are spread over fewer than ten atoms.", "run_times": ["r²SCAN and HSE06 on the channel's crystal (4 atoms): 11 s on 16 vCPUs (Intel Xeon).", "melt, quench and vibrations of the glass with PET-MAD, 6 runs (104 atoms): 1,582 to 1,771 s each on 4 vCPUs (AMD EPYC).", "r²SCAN relaxation of the glass in the DFT code, 6 runs (104 atoms): 267 to 966 s each on 16 vCPUs (AMD EPYC, Intel Xeon).", "levels of the glass in the DFT code, once with HSE06 and twice with dielectric-dependent PBE0, 6 runs (104 atoms): 393 to 732 s each on 16 vCPUs (AMD EPYC, Intel Xeon).", "melt and quench of the insulator on the channel with PET-MAD, 10 runs (281 atoms): 869 to 2,009 s each on 16 vCPUs (AMD EPYC, Intel Xeon).", "r²SCAN relaxation of the stack in the DFT code, 10 runs (371 atoms): 467 to 696 s each on 16 vCPUs (AMD EPYC, Intel Xeon)."]}